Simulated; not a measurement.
{"formula": "C16H16Cl2N2O3", "space_group": "P-1", "property": "refractive index and optical absorption", "method": {"name": "r²SCAN+rVV10 by independent particles, moved to HSE06's gap, without excitons, local fields, phonons or spin–orbit coupling", "program": "dft", "known_error": "In our tests on three crystals of molecules or rare-gas atoms the refractive index was 6 to 9% too high, partly because their relaxed cells are denser than the measured ones."}, "notes": ["Local fields, which are strong in a molecule or a molecular ion, would lower the index most along its bonds, and can halve the birefringence, though they hardly changed a carbonate's.", "The onsets rest on HSE06's gap, which is too narrow in such crystals, and leave out excitons, which lower a real edge and so take back much of that error, or reverse it. In our two tests, that gap lay 0.3 and 0.4 eV above the measured edge of absorption.", "Coordinates of k are in the reciprocal axes of the conventional cell.", "The remaining notes are on the crystal's structure and ground state.", "In a crystal of molecules, the gap in r²SCAN+rVV10 was typically 35 to 45% narrower than by G₀W₀ in our tests."], "values": {"refractive_index_at_long_wavelengths": 1.83, "electronic_permittivity": 3.4, "refractive_index_at_589_nm": 1.91, "refractive_index_at_589_nm_by_polarisation": {"at 37° from b": 1.53, "at 28° from a": 1.91, "at 14° from c": 2.3}, "birefringence_at_long_wavelengths": 0.602, "birefringence_at_589_nm": 0.77, "abbe_number": 11, "onset_of_direct_absorption_at_1_per_μm_eV": 3.6, "onset_above_band_gap_eV": 0.03, "onset_of_direct_absorption_at_10_per_μm_eV": 3.63, "direct_absorption_at_589_nm_per_μm": 0, "efficiency_of_an_ideal_solar_cell_0.5_μm_thick_by_direct_absorption_percent": 0.7}, "structure": {"cell": {"a": 6.638, "b": 8.614, "c": 14.325, "alpha": 72.71, "beta": 81.44, "gamma": 82.29}, "sites": [["C", "2i", 0.0127, 0.1856, 0.3798], ["C", "2i", 0.0352, 0.1709, 0.2064], ["C", "2i", 0.04, 0.8726, 0.8668], ["C", "2i", 0.0563, 0.3749, 0.8394], ["C", "2i", 0.067, 0.8559, 0.698], ["C", "2i", 0.0769, 0.7144, 0.3121], ["C", "2i", 0.1125, 0.3474, 0.6751], ["C", "2i", 0.1331, 0.6881, 0.1466], ["C", "2i", 0.1801, 0.3911, 0.75], ["C", "2i", 0.1614, 0.7586, 0.3893], ["C", "2i", 0.1982, 0.732, 0.2212], ["C", "2i", 0.2213, 0.9462, 0.843], ["C", "2i", 0.251, 0.9295, 0.6784], ["C", "2i", 0.2988, 0.4773, 0.9063], ["C", "2i", 0.3283, 0.9756, 0.7493], ["C", "2i", 0.4428, 0.3726, 0.4064], ["H", "2i", 0.0411, 0.1515, 0.0598], ["H", "2i", 0.1246, 0.2354, 0.5243], ["H", "2i", 0.1746, 0.203, 0.3717], ["H", "2i", 0.2121, 0.3613, 0.6064], ["H", "2i", 0.2249, 0.7031, 0.0759], ["H", "2i", 0.3289, 0.4358, 0.7384], ["H", "2i", 0.3132, 0.5865, 0.8435], ["H", "2i", 0.3032, 0.5083, 0.9741], ["H", "2i", 0.3306, 0.9528, 0.6045], ["H", "2i", 0.301, 0.4269, 0.3748], ["H", "2i", 0.3443, 0.7816, 0.2106], ["H", "2i", 0.4234, 0.3839, 0.8977], ["H", "2i", 0.467, 0.0366, 0.7314], ["H", "2i", 0.4475, 0.6632, 0.6503], ["H", "2i", 0.5106, 0.2113, 0.5288], ["H", "2i", 0.5046, 0.4655, 0.4291], ["O", "2i", 0.1055, 0.4161, 0.9164], ["O", "2i", 0.3433, 0.7845, 0.3802], ["O", "2i", 0.3981, 0.2348, 0.4874], ["N", "2i", 0.0316, 0.7674, 0.4715], ["N", "2i", 0.1103, 0.8025, 0.5438], ["Cl", "2i", 0.2617, 0.2644, 0.1752], ["Cl", "2i", 0.3187, 1.0038, 0.9324]], "relaxed_in": "r²SCAN+rVV10", "starting_structure": "a measured one from the Crystallography Open Database"}, "ground_state": {"method": "r²SCAN+rVV10", "program": "dft", "energy_above_hull_meV_per_atom": 301, "magnetic_order": "none"}, "notes_on_the_results": {"notes": ["Every transition is moved up by 0.76 eV, which makes the least direct gap 3.60 eV, as in HSE06. The band gap in HSE06 is 3.57 eV, and without phonons nothing is absorbed between the two.", "The transition across r²SCAN+rVV10's least direct gap, at the zone-boundary point k = (0, 0.5, 0), is forbidden or nearly so: its Kane energy 2|p|²/m is under 0.01 eV. The first transition at that point whose mean Kane energy is 1 eV or more lies 0.08 eV higher. But absorption is strong just above that gap, so the transition across the least direct gap doesn't describe the edge.", "Some polarisation reaches 1 per μm at 3.60 eV, and at 4.07 eV all of them do, a spread of 0.47 eV. The first polarisation lies at 7° from c and the last at 38° from b, 83° apart. In between, the strongest absorption falls back to 0.00 per μm, at 3.90 eV.", "Up to 11 eV, the mean ε₂, smoothed by 0.1 eV, has peaks of 10 at 3.7 eV, 3.3 at 5.1 eV and 1.3 at 7.6 eV.", "The mean indices, the absorption, its onsets and the efficiency are from n and k averaged over the three principal polarisations, whose permittivities are the eigenvalues of the complex tensor. The electronic permittivity is the mean of those eigenvalues in the static limit, and so needn't be the mean index squared.", "At photon energies where a polarisation has a negative ε₁ and an ε₂ under 0.05, it reflects light and hardly absorbs it, so its k counts as zero in the absorption, the onsets and the efficiency.", "The remaining notes are on the crystal's structure and ground state.", "Its volume ends 8% smaller than in the measured structure from which it began. The calculation leaves out thermal and zero-point expansion."]}, "run_times": {"this_property": ["HSE06 single point with band energies (78 atoms, 12 k-points, bands at 4 k-points): 47 s on 32 vCPUs (Intel Xeon).", "r²SCAN+rVV10 single point with independent-particle optics (78 atoms, 24 k-points, 12-point k-mesh for the optics, 309 bands, k·p interpolation between the k-points): 84 s on 16 vCPUs (Intel Xeon).", "r²SCAN+rVV10 single point with independent-particle optics (78 atoms, 24 k-points, 1 k-point for the optics, 109 empty bands): 66 s on 16 vCPUs (Intel Xeon).", "Together these used 65 vCPU-minutes."]}}